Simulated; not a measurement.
{"material": "amorphous SiO₂/largely crystalline HfO₂ with an oxide layer of 75% Nb and 25% Ba", "family": "dipole layers between amorphous silica and largely crystalline hafnia", "design": {"dopant": "Nb", "codopant": "Ba", "share": 25}, "added_cations_1e14_per_cm2": {"Ba": 1.81, "Nb": 5.44}, "method": "Learned potentials made this structure. NEP89 quenched the two films, and PET-MAD relaxed them, and then, with every mass set to 25 u, melted the middle of the stack at 5000 K, held it at 3200 K for 4.5 ps, cooled it to 1400 K in 9 ps and then to 100 K, and relaxed it. r²SCAN at 500 eV (PAW, Γ point, dipole correction) then relaxed it for up to 12 steps, towards 0.12 eV/Å. Atoms tagged 0 stayed where the potentials put them, and those tagged 2 moved as one body. The undoped stacks' and crystalline oxides' values were calculated beforehand in the DFT code, with the same PAW files. A threshold shift is the vacuum step of a blank, which is the same stack with a layer of HfO₂, less this stack's.", "check_against_measurements": "This method missed its check: for six elements, differences between mean shifts were 0.32 V off, where 0.25 was allowed and predicting no change gives 0.44. That supports a large change's direction, and not its size. The other quantities are unchecked. No measured shift was compared for Ba. No measured shift was compared for Nb.", "limits": "There is no silicon channel, gate metal or fixed charge, and the layer was put at the interface by hand. The potentials have no explicit long-range electrostatics. PET-MAD's energies favour large dipoles more than r²SCAN's do, so it probably exaggerates differences between layers. The slab's free faces can set its gap. The melt's height is fixed by an assumed volume for each oxide, which the added thickness mostly repeats.", "note": "This is one small glass. Its step scatters from glass to glass by 0.6 to 1.2 V, depending on the layer, so only the mean of many is a prediction. A state's shares are as the DFT code divides it among the atoms, and another division would give other shares.", "zero_of_the_shifts": "The blank only adds HfO₂ to HfO₂, which should shift nothing, yet its vacuum step lies 0.26 ± 0.05 V from that of the stack with no layer, for an unknown cause. So the zero of these shifts is unsure by about that much, and those from the blank were mostly more negative than the measured ones.", "threshold_shift_of_all_cells_V": {"mean": -0.672, "standard_error": 0.066, "cells": 127, "mean_from_the_stack_with_no_layer": -0.406}, "r2SCAN": {"vacuum_step_hafnia_less_silica_eV": -0.3, "slab_gap_eV": 3.087, "highest_filled_state_shares": {"Si": 0.01, "O": 0.95, "Hf": 0.04, "Nb": 0.0, "Ba": 0.0}, "lowest_empty_state_shares": {"Si": 0.0, "O": 0.29, "Hf": 0.04, "Nb": 0.66, "Ba": 0.0}, "threshold_shift_V": -1.326, "largest_force_left_eV_per_angstrom": 0.247, "dopants": {"Ba": {"effective_coordination_number": 5.32, "oxygen_bond_angstrom": 2.746, "share_of_its_oxygens_on_Si": 0.36, "share_of_its_oxygens_on_Hf": 0.36}, "Nb": {"effective_coordination_number": 4.82, "oxygen_bond_angstrom": 1.935, "share_of_its_oxygens_on_Si": 0.23, "share_of_its_oxygens_on_Hf": 0.58}}, "Si_O_Si_bridges": 43, "oxygens_on_one_Si": 10, "O_O_bonds": 0}, "structure_from_the_learned_potentials": {"cell_angstrom": [10.5, 10.5, 30.0], "elements": "Si Si O O Si O O Si O Si Si Si O O O O Si Si O O O O Si O O O O O Si O Si O O O O O Si O Si O Si O O O O O O O O O Si O Si Si Si Si O Si O O O O O Si Si O O O O O O Si O O O O O O Hf O O O O O Hf O O Hf O Hf O O Hf O O O Hf Hf O Hf Hf O O Hf O O O O Hf Hf O Hf Hf Hf O O O O Hf O O O O O O O Hf O Hf Hf O O Hf O O O O Hf Hf Hf O Hf O O O O O O O Nb O Nb Ba Nb Nb O O O Ba Nb O O O Nb O O O O O", "tags": "1001111011100101110100101010010110101001110001111110100011100001001110101122122121122222211111211212222112122221212111122211111121222121212111221111111111111111111111111", "positions_angstrom": [[6.674, 4.292, 13.642], [10.06, 7.42, 6.387], [2.42, 7.739, 7.525], [4.345, 9.067, 12.362], [8.991, 1.111, 14.699], [0.726, 3.43, 9.603], [6.372, 5.615, 10.237], [6.4, 3.985, 6.933], [4.483, 1.486, 10.448], [3.176, 1.548, 11.379], [8.216, 0.671, 11.868], [7.18, 6.887, 6.08], [9.618, 8.591, 7.439], [3.532, 1.056, 12.871], [2.889, 2.609, 8.449], [0.435, 9.411, 9.675], [1.254, 3.853, 11.074], [7.292, 4.376, 9.723], [6.654, 5.325, 5.991], [0.057, 3.749, 12.164], [2.307, 5.9, 5.73], [6.117, 7.909, 5.35], [5.059, 5.24, 11.139], [0.992, 3.598, 6.923], [4.14, 4.412, 10.076], [8.722, 7.001, 5.521], [9.707, 7.502, 10.885], [6.251, 1.048, 8.497], [8.091, 9.01, 7.803], [5.53, 4.454, 12.466], [3.432, 8.661, 8.375], [2.034, 0.623, 10.698], [2.045, 7.97, 12.067], [0.709, 1.144, 8.371], [6.577, 3.002, 10.208], [4.889, 4.062, 7.503], [9.034, 3.468, 11.716], [2.571, 5.163, 8.204], [4.986, 8.916, 5.975], [3.602, 8.198, 9.9], [1.495, 0.058, 9.28], [8.012, 0.879, 13.438], [0.806, 8.001, 5.483], [0.138, 6.085, 7.148], [6.625, 2.439, 6.352], [9.904, 7.956, 17.035], [9.176, 9.888, 11.663], [10.195, 9.964, 18.517], [8.987, 1.936, 11.214], [8.715, 4.467, 10.47], [3.576, 7.966, 11.488], [2.778, 10.134, 8.368], [9.508, 9.026, 10.344], [1.266, 2.675, 8.258], [3.678, 4.028, 8.569], [6.469, 0.862, 6.872], [4.312, 6.55, 11.741], [4.163, 10.2, 13.575], [6.803, 0.533, 11.09], [7.447, 4.266, 8.132], [7.717, 10.283, 6.816], [4.834, 8.659, 7.581], [3.55, 8.438, 5.288], [6.035, 1.491, 10.04], [1.484, 5.181, 6.978], [7.299, 7.582, 7.566], [2.512, 3.002, 11.582], [8.218, 9.292, 9.386], [8.958, 10.242, 15.604], [5.354, 0.035, 5.947], [1.561, 5.446, 11.101], [2.321, 7.546, 5.91], [5.358, 2.556, 19.113], [7.276, 6.331, 19.088], [3.655, 4.362, 24.661], [6.1, 7.856, 24.708], [10.321, 7.921, 20.306], [6.42, 6.104, 22.896], [7.537, 0.856, 23.176], [10.207, 4.443, 20.852], [3.699, 6.101, 22.7], [2.726, 7.851, 21.163], [2.09, 7.33, 16.89], [8.954, 9.604, 22.699], [7.537, 4.356, 23.182], [8.908, 7.857, 24.657], [3.654, 0.857, 24.651], [2.288, 7.854, 23.178], [6.095, 0.852, 24.701], [1.1, 4.433, 19.38], [2.495, 0.861, 20.899], [2.695, 2.559, 18.893], [9.141, 9.56, 20.612], [6.906, 4.042, 17.262], [8.902, 0.858, 24.653], [2.226, 9.479, 19.074], [8.97, 6.198, 20.49], [10.202, 6.104, 24.285], [7.742, 9.441, 19.047], [2.288, 4.356, 23.182], [4.953, 9.602, 24.28], [6.419, 2.606, 22.894], [1.174, 9.605, 22.898], [0.895, 7.882, 18.522], [4.549, 5.302, 18.783], [6.099, 4.351, 24.712], [10.329, 0.789, 20.695], [8.947, 2.61, 22.7], [4.951, 6.103, 24.288], [2.285, 0.856, 23.18], [3.698, 2.612, 22.702], [6.432, 4.3, 19.403], [7.54, 7.854, 23.182], [3.946, 2.561, 20.577], [1.169, 6.104, 22.891], [2.472, 4.318, 20.963], [2.876, 9.816, 14.527], [7.916, 7.889, 21.136], [9.249, 2.602, 20.604], [8.906, 4.362, 24.658], [3.701, 9.602, 22.696], [1.168, 2.605, 22.891], [5.056, 4.325, 20.959], [2.433, 2.702, 15.027], [5.059, 7.634, 20.236], [7.735, 4.508, 20.999], [1.27, 0.902, 19.172], [7.782, 0.75, 21.026], [10.201, 9.604, 24.287], [3.784, 6.043, 20.63], [0.85, 7.852, 24.708], [0.844, 0.856, 24.709], [4.95, 2.605, 24.287], [7.073, 5.625, 14.43], [0.849, 4.352, 24.708], [10.236, 5.9, 18.751], [3.658, 7.855, 24.65], [3.757, 9.519, 20.492], [10.199, 2.605, 24.285], [1.761, 0.87, 15.024], [2.278, 6.316, 19.188], [6.504, 0.877, 19.4], [6.424, 9.603, 22.888], [8.948, 6.106, 22.699], [1.762, 1.184, 16.978], [4.869, 7.403, 17.344], [10.492, 6.421, 13.601], [8.057, 3.755, 12.934], [5.235, 9.683, 18.897], [8.733, 9.393, 17.242], [4.988, 0.766, 20.817], [0.58, 6.792, 11.998], [5.699, 7.74, 14.836], [2.986, 2.995, 16.788], [3.353, 6.038, 17.385], [8.513, 2.36, 15.596], [3.881, 4.783, 16.132], [0.122, 2.668, 19.027], [9.245, 5.475, 16.027], [6.135, 7.959, 18.636], [4.655, 2.221, 16.65], [7.787, 2.627, 19.306], [6.155, 3.085, 14.591], [6.614, 2.488, 16.36], [1.828, 4.505, 17.4], [7.038, 0.873, 17.334], [5.504, 10.214, 14.372], [7.265, 8.233, 16.91], [0.023, 1.153, 14.2]]}, "structure_after_r2SCAN": {"cell_angstrom": [10.5, 10.5, 30.0], "elements": "Si Si O O Si O O Si O Si Si Si O O O O Si Si O O O O Si O O O O O Si O Si O O O O O Si O Si O Si O O O O O O O O O Si O Si Si Si Si O Si O O O O O Si Si O O O O O O Si O O O O O O Hf O O O O O Hf O O Hf O Hf O O Hf O O O Hf Hf O Hf Hf O O Hf O O O O Hf Hf O Hf Hf Hf O O O O Hf O O O O O O O Hf O Hf Hf O O Hf O O O O Hf Hf Hf O Hf O O O O O O O Nb O Nb Ba Nb Nb O O O Ba Nb O O O Nb O O O O O", "tags": "1001111011100101110100101010010110101001110001111110100011100001001110101122122121122222211111211212222112122221212111122211111121222121212111221111111111111111111111111", "positions_angstrom": [[6.537, 4.085, 13.667], [10.06, 7.42, 6.387], [2.42, 7.739, 7.525], [4.295, 8.998, 12.416], [8.891, 0.984, 14.684], [0.705, 3.383, 9.611], [6.413, 5.537, 10.297], [6.4, 3.985, 6.933], [4.442, 1.478, 10.342], [3.201, 1.512, 11.364], [8.105, 0.494, 11.942], [7.18, 6.887, 6.08], [9.618, 8.591, 7.439], [3.72, 1.028, 12.786], [2.889, 2.609, 8.449], [0.4, 9.436, 9.69], [1.209, 3.759, 11.108], [7.311, 4.298, 9.743], [6.654, 5.325, 5.991], [0.021, 3.595, 12.191], [2.307, 5.9, 5.73], [6.117, 7.909, 5.35], [5.064, 5.18, 11.154], [0.992, 3.598, 6.923], [4.145, 4.404, 10.061], [8.722, 7.001, 5.521], [9.679, 7.422, 10.723], [6.251, 1.048, 8.497], [8.091, 9.01, 7.803], [5.44, 4.32, 12.459], [3.432, 8.661, 8.375], [2.041, 0.579, 10.712], [2.023, 7.89, 11.996], [0.709, 1.144, 8.371], [6.579, 2.934, 10.209], [4.889, 4.062, 7.503], [8.986, 3.318, 11.793], [2.571, 5.163, 8.204], [4.986, 8.916, 5.975], [3.637, 8.187, 9.894], [1.487, 0.056, 9.288], [7.836, 0.523, 13.53], [0.806, 8.001, 5.483], [0.138, 6.085, 7.148], [6.625, 2.439, 6.352], [9.877, 7.712, 17.035], [9.076, 9.722, 11.696], [10.011, 9.736, 18.549], [8.903, 1.77, 11.356], [8.724, 4.303, 10.51], [3.569, 7.916, 11.484], [2.778, 10.134, 8.368], [9.479, 8.978, 10.322], [1.266, 2.675, 8.258], [3.678, 4.028, 8.569], [6.469, 0.862, 6.872], [4.34, 6.512, 11.733], [3.985, 10.155, 13.601], [6.714, 0.443, 11.106], [7.447, 4.266, 8.132], [7.717, 10.283, 6.816], [4.834, 8.659, 7.581], [3.55, 8.438, 5.288], [6.009, 1.44, 10.045], [1.484, 5.181, 6.978], [7.299, 7.582, 7.566], [2.513, 2.955, 11.568], [8.197, 9.315, 9.37], [9.33, 10.207, 15.683], [5.354, 0.035, 5.947], [1.502, 5.349, 11.107], [2.321, 7.546, 5.91], [5.26, 2.184, 19.072], [7.24, 5.947, 18.974], [3.579, 3.995, 24.623], [6.024, 7.489, 24.671], [10.24, 7.585, 20.253], [6.344, 5.737, 22.859], [7.461, 0.49, 23.138], [10.129, 4.096, 20.832], [3.623, 5.734, 22.662], [2.671, 7.482, 21.104], [2.091, 6.986, 16.867], [8.878, 9.237, 22.662], [7.462, 3.988, 23.145], [8.832, 7.49, 24.619], [3.578, 0.49, 24.614], [2.212, 7.486, 23.14], [6.019, 0.485, 24.664], [1.007, 4.062, 19.376], [2.435, 0.476, 20.886], [2.588, 2.179, 18.895], [9.046, 9.216, 20.575], [6.697, 3.678, 17.218], [8.826, 0.492, 24.615], [2.106, 9.12, 19.053], [8.893, 5.848, 20.452], [10.126, 5.737, 24.248], [7.641, 9.077, 18.975], [2.213, 3.989, 23.145], [4.877, 9.235, 24.242], [6.343, 2.24, 22.856], [1.098, 9.238, 22.86], [0.868, 7.482, 18.509], [4.453, 4.905, 18.742], [6.023, 3.984, 24.674], [10.252, 0.445, 20.744], [8.871, 2.243, 22.662], [4.875, 5.736, 24.25], [2.209, 0.489, 23.143], [3.622, 2.245, 22.664], [6.343, 3.926, 19.364], [7.464, 7.487, 23.144], [3.87, 2.195, 20.55], [1.094, 5.737, 22.853], [2.405, 3.953, 20.928], [2.517, 9.803, 14.26], [7.826, 7.528, 21.074], [9.149, 2.249, 20.574], [8.83, 3.995, 24.62], [3.626, 9.235, 22.658], [1.092, 2.238, 22.853], [4.988, 3.961, 20.923], [2.19, 2.201, 15.056], [5.017, 7.233, 20.154], [7.659, 4.154, 20.948], [1.151, 0.543, 19.204], [7.691, 0.386, 20.963], [10.125, 9.237, 24.249], [3.706, 5.678, 20.593], [0.774, 7.485, 24.67], [0.768, 0.489, 24.672], [4.874, 2.238, 24.249], [6.853, 5.396, 14.518], [0.773, 3.985, 24.67], [10.156, 5.549, 18.724], [3.582, 7.488, 24.613], [3.667, 9.168, 20.45], [10.124, 2.238, 24.247], [1.25, 0.497, 15.113], [2.195, 5.93, 19.146], [6.408, 0.509, 19.34], [6.348, 9.236, 22.851], [8.872, 5.74, 22.662], [1.542, 0.812, 17.057], [4.878, 6.975, 17.284], [10.385, 6.396, 13.475], [7.962, 3.628, 12.972], [5.129, 9.314, 18.838], [8.694, 9.153, 17.207], [4.921, 0.396, 20.771], [0.528, 6.746, 11.908], [5.543, 7.594, 14.78], [2.79, 2.548, 16.789], [3.28, 5.607, 17.335], [8.313, 2.166, 15.585], [3.728, 4.36, 16.071], [0.02, 2.31, 19.03], [8.838, 5.259, 16.247], [6.076, 7.607, 18.584], [4.476, 1.824, 16.63], [7.692, 2.27, 19.258], [5.996, 2.826, 14.537], [6.397, 2.143, 16.295], [1.73, 4.113, 17.384], [6.971, 0.529, 17.242], [5.165, 10.083, 14.622], [7.267, 7.964, 16.797], [-0.185, 1.271, 13.99]]}, "run_times": ["melt and quench of 2 cells with the learned potential PET-MAD, 64 runs (169 atoms): 2,236 to 5,344 s each on 4 vCPUs (AMD EPYC, Intel Xeon).", "r²SCAN relaxation, 127 runs (169 atoms): 127 to 1,087 s each on 16 vCPUs (AMD EPYC, Intel Xeon).", "HSE06 single point, 4 runs (169 atoms): 777 to 958 s each on 16 vCPUs (Intel Xeon)."]}